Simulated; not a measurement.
{"formula": "CuB2O4", "space_group": "I-42d", "property": "permittivity and refractive index", "units": {}, "notes": ["The starting structure is a measured one from the Crystallography Open Database, with 42 atoms in the primitive cell.", "The ground states with a U are in r²SCAN+U (U = 3 eV on Cu).", "Each ground state has the lowest of a few collinear magnetic orders, which needn't be the real crystal's.", "A method without structure_from relaxed the crystal itself. Its time sums all of its runs on this crystal, with any search of magnetic orders. A method with structure_from starts from that ground state, whose runs its time leaves out, and so does one with relaxed_again_from, which then relaxes the crystal by its own method. Runs on elements and free atoms, which many crystals share, are mostly left out too. Machines differ, so like runs' times can differ severalfold. K-points are counted before symmetry."], "calculated": {"the local density approximation": [{"method": "LDA", "program": "dft", "structure_from": "LDA", "calculation": "the dielectric response", "magnetic_order_of_its_ground_state": "antiferromagnetic, undecided", "qualified_as": {"refractive index": "of the electrons alone, at long wavelengths", "birefringence": "of the electrons alone, at long wavelengths; in size"}, "caution": "Some of these results are doubtful; see the notes after them.", "values": {"static permittivity": 8.53, "electronic permittivity": 6.07, "refractive index": 2.46, "birefringence": 0.335}, "details": {"static permittivity": "a mean over directions, with 8.98 along a and 7.62 along c of the calculated I-42d cell", "electronic permittivity": "a mean over directions, with 6.61 along a and 5 along c of the calculated I-42d cell", "refractive index": "a mean over directions, with 2.57 along a and 2.24 along c of the calculated I-42d cell"}, "vCPU_hours": 68, "longest_run": "LDA DFPT Γ-point phonons, permittivity and Born charges with their ground state (42 atoms, 160 k-points, 640-point k-mesh for the field's response in a reduced basis, spin-polarised): 2.1 h on 32 vCPUs (AMD EPYC)", "notes_on_the_results": {"notes": ["In LDA, whose gaps are usually too narrow, the least direct gap is only 0.49 eV, so the index and the figures that follow from it may be too large."]}}], "GGAs": [{"method": "BLYP", "program": "dft", "structure_from": "BLYP", "calculation": "the dielectric response", "magnetic_order_of_its_ground_state": "antiferromagnetic, undecided", "qualified_as": {"refractive index": "of the electrons alone, at long wavelengths", "birefringence": "of the electrons alone, at long wavelengths; in size"}, "caution": "Some of these results are doubtful; see the notes after them.", "values": {"static permittivity": 8.24, "electronic permittivity": 5.07, "refractive index": 2.25, "birefringence": 0.192}, "details": {"static permittivity": "a mean over directions, with 8.38 along a and 7.97 along c of the calculated I-42d cell", "electronic permittivity": "a mean over directions, with 5.35 along a and 4.5 along c of the calculated I-42d cell", "refractive index": "a mean over directions, with 2.31 along a and 2.12 along c of the calculated I-42d cell"}, "vCPU_hours": 43, "longest_run": "BLYP DFPT Γ-point phonons, permittivity and Born charges with their ground state (42 atoms, 160 k-points, 640-point k-mesh for the field's response in a reduced basis, spin-polarised): 80 min on 32 vCPUs (AMD EPYC)", "notes_on_the_results": {"notes": ["In BLYP, whose gaps are usually too narrow, the least direct gap is only 0.79 eV, so the index and the figures that follow from it may be too large."]}}, {"method": "PBE", "program": "dft", "structure_from": "PBE", "calculation": "the dielectric response", "magnetic_order_of_its_ground_state": "antiferromagnetic, undecided", "qualified_as": {"refractive index": "of the electrons alone, at long wavelengths", "birefringence": "of the electrons alone, at long wavelengths; in size"}, "caution": "Some of these results are doubtful; see the notes after them.", "values": {"static permittivity": 7.92, "electronic permittivity": 5.0, "refractive index": 2.24, "birefringence": 0.186}, "details": {"static permittivity": "a mean over directions, with 8.07 along a and 7.62 along c of the calculated I-42d cell", "electronic permittivity": "a mean over directions, with 5.27 along a and 4.45 along c of the calculated I-42d cell", "refractive index": "a mean over directions, with 2.3 along a and 2.11 along c of the calculated I-42d cell"}, "vCPU_hours": 43, "longest_run": "PBE DFPT Γ-point phonons, permittivity and Born charges with their ground state (42 atoms, 160 k-points, 640-point k-mesh for the field's response in a reduced basis, spin-polarised): 80 min on 32 vCPUs (AMD EPYC)", "notes_on_the_results": {"notes": ["In PBE, whose gaps are usually too narrow, the least direct gap is only 0.80 eV, so the index and the figures that follow from it may be too large."]}}, {"method": "PBEsol", "program": "dft", "structure_from": "PBEsol", "calculation": "the dielectric response", "magnetic_order_of_its_ground_state": "antiferromagnetic, undecided", "qualified_as": {"refractive index": "of the electrons alone, at long wavelengths", "birefringence": "of the electrons alone, at long wavelengths; in size"}, "caution": "Some of these results are doubtful; see the notes after them.", "values": {"static permittivity": 7.89, "electronic permittivity": 5.23, "refractive index": 2.29, "birefringence": 0.223}, "details": {"static permittivity": "a mean over directions, with 8.12 along a and 7.42 along c of the calculated I-42d cell", "electronic permittivity": "a mean over directions, with 5.57 along a and 4.56 along c of the calculated I-42d cell", "refractive index": "a mean over directions, with 2.36 along a and 2.14 along c of the calculated I-42d cell"}, "vCPU_hours": 46, "longest_run": "PBEsol DFPT Γ-point phonons, permittivity and Born charges with their ground state (42 atoms, 160 k-points, 640-point k-mesh for the field's response in a reduced basis, spin-polarised): 86 min on 32 vCPUs (AMD EPYC)", "notes_on_the_results": {"notes": ["In PBEsol, whose gaps are usually too narrow, the least direct gap is only 0.69 eV, so the index and the figures that follow from it may be too large."]}}, {"method": "PBEsol", "program": "dft", "structure_from": "r²SCAN", "calculation": "the electrons' response", "magnetic_order_of_its_ground_state": "ferrimagnetic, undecided", "qualified_as": {"electronic permittivity": "on the structure from r²SCAN", "refractive index": "on the structure from r²SCAN, of the electrons alone, at long wavelengths", "birefringence": "on the structure from r²SCAN, of the electrons alone, at long wavelengths; in size"}, "values": {"electronic permittivity": 5.12, "refractive index": 2.26, "birefringence": 0.272}, "details": {"electronic permittivity": "a mean over directions, with 5.52 along a and 4.32 along c of the calculated I-42d cell", "refractive index": "a mean over directions, with 2.35 along a and 2.08 along c of the calculated I-42d cell"}, "vCPU_hours": 6.4, "longest_run": "PBEsol DFPT permittivity and Born charges with their ground state (42 atoms, 81 k-points, 160-point k-mesh for the field's response in a reduced basis, spin-polarised): 12 min on 32 vCPUs (Intel Xeon)"}, {"method": "revPBE", "program": "dft", "structure_from": "revPBE", "calculation": "the dielectric response", "magnetic_order_of_its_ground_state": "antiferromagnetic, undecided", "qualified_as": {"refractive index": "of the electrons alone, at long wavelengths", "birefringence": "of the electrons alone, at long wavelengths; in size"}, "caution": "Some of these results are doubtful; see the notes after them.", "values": {"static permittivity": 8.11, "electronic permittivity": 4.99, "refractive index": 2.23, "birefringence": 0.178}, "details": {"static permittivity": "a mean over directions, with 8.22 along a and 7.89 along c of the calculated I-42d cell", "electronic permittivity": "a mean over directions, with 5.26 along a and 4.47 along c of the calculated I-42d cell", "refractive index": "a mean over directions, with 2.29 along a and 2.11 along c of the calculated I-42d cell"}, "vCPU_hours": 41, "longest_run": "revPBE DFPT Γ-point phonons, permittivity and Born charges with their ground state (42 atoms, 81 k-points, 160-point k-mesh for the field's response in a reduced basis, spin-polarised): 77 min on 32 vCPUs (Intel Xeon)", "notes_on_the_results": {"notes": ["In revPBE, whose gaps are usually too narrow, the least direct gap is only 0.83 eV, so the index and the figures that follow from it may be too large."]}}, {"method": "RPBE", "program": "dft", "structure_from": "RPBE", "calculation": "the dielectric response", "magnetic_order_of_its_ground_state": "antiferromagnetic, undecided", "qualified_as": {"refractive index": "of the electrons alone, at long wavelengths", "birefringence": "of the electrons alone, at long wavelengths; in size"}, "caution": "Some of these results are doubtful; see the notes after them.", "values": {"static permittivity": 8.19, "electronic permittivity": 5.0, "refractive index": 2.24, "birefringence": 0.175}, "details": {"static permittivity": "a mean over directions, with 8.28 along a and 7.99 along c of the calculated I-42d cell", "electronic permittivity": "a mean over directions, with 5.25 along a and 4.48 along c of the calculated I-42d cell", "refractive index": "a mean over directions, with 2.29 along a and 2.12 along c of the calculated I-42d cell"}, "vCPU_hours": 25, "longest_run": "RPBE DFPT Γ-point phonons, permittivity and Born charges with their ground state (42 atoms, 81 k-points, 160-point k-mesh for the field's response in a reduced basis, spin-polarised): 47 min on 32 vCPUs (AMD EPYC)", "notes_on_the_results": {"notes": ["In RPBE, whose gaps are usually too narrow, the least direct gap is only 0.85 eV, so the index and the figures that follow from it may be too large."]}}], "GGAs with dispersion forces": [{"method": "PBE+D3", "program": "dft", "structure_from": "PBE+D3", "calculation": "the dielectric response", "magnetic_order_of_its_ground_state": "antiferromagnetic, undecided", "qualified_as": {"refractive index": "of the electrons alone, at long wavelengths", "birefringence": "of the electrons alone, at long wavelengths; in size"}, "caution": "Some of these results are doubtful; see the notes after them.", "values": {"static permittivity": 7.73, "electronic permittivity": 4.95, "refractive index": 2.22, "birefringence": 0.189}, "details": {"static permittivity": "a mean over directions, with 7.9 along a and 7.39 along c of the calculated I-42d cell", "electronic permittivity": "a mean over directions, with 5.22 along a and 4.39 along c of the calculated I-42d cell", "refractive index": "a mean over directions, with 2.29 along a and 2.1 along c of the calculated I-42d cell"}, "vCPU_hours": 47, "longest_run": "PBE+D3 DFPT Γ-point phonons, permittivity and Born charges with their ground state (42 atoms, 160 k-points, 640-point k-mesh for the field's response in a reduced basis, spin-polarised): 87 min on 32 vCPUs (AMD EPYC)", "notes_on_the_results": {"notes": ["In PBE+D3, whose gaps are usually too narrow, the least direct gap is only 0.79 eV, so the index and the figures that follow from it may be too large."]}}, {"method": "revPBE+D3", "program": "dft", "structure_from": "revPBE+D3", "calculation": "the dielectric response", "magnetic_order_of_its_ground_state": "antiferromagnetic, undecided", "qualified_as": {"refractive index": "of the electrons alone, at long wavelengths", "birefringence": "of the electrons alone, at long wavelengths; in size"}, "caution": "Some of these results are doubtful; see the notes after them.", "values": {"static permittivity": 7.7, "electronic permittivity": 4.89, "refractive index": 2.21, "birefringence": 0.185}, "details": {"static permittivity": "a mean over directions, with 7.86 along a and 7.38 along c of the calculated I-42d cell", "electronic permittivity": "a mean over directions, with 5.16 along a and 4.35 along c of the calculated I-42d cell", "refractive index": "a mean over directions, with 2.27 along a and 2.09 along c of the calculated I-42d cell"}, "vCPU_hours": 33, "longest_run": "revPBE+D3 DFPT Γ-point phonons, permittivity and Born charges with their ground state (42 atoms, 81 k-points, 160-point k-mesh for the field's response in a reduced basis, spin-polarised): 61 min on 32 vCPUs (AMD EPYC)", "notes_on_the_results": {"notes": ["In revPBE+D3, whose gaps are usually too narrow, the least direct gap is only 0.82 eV, so the index and the figures that follow from it may be too large."]}}], "meta-GGAs": [{"method": "r²SCAN with independent particles and r²SCAN's gap", "program": "dft", "structure_from": "r²SCAN", "calculation": "an absorption spectrum", "magnetic_order_of_its_ground_state": "ferrimagnetic, undecided", "qualified_as": {"electronic permittivity": "a mean over directions", "refractive index": "at long wavelengths; a mean over directions", "birefringence": "at long wavelengths; in size"}, "values": {"electronic permittivity": 3.72, "refractive index": 1.93, "birefringence": 0.0767}, "vCPU_hours": 5.7, "longest_run": "r²SCAN single point with independent-particle optics (42 atoms, 160 k-points, 95 empty bands, spin-polarised): 19 min on 16 vCPUs (AMD EPYC)"}, {"method": "r²SCAN+D3, with HSE06's ε∞", "program": "dft", "structure_from": "r²SCAN+D3", "calculation": "the dielectric response", "magnetic_order_of_its_ground_state": "ferrimagnetic, undecided", "values": {"static permittivity": 5.82}, "details": {"static permittivity": "a mean over directions, with 5.77 along a and 5.93 along c of the calculated I-42d cell"}, "vCPU_hours": 374, "longest_run": "r²SCAN+D3 finite-difference Γ-point phonons with their ground state (42 atoms, 81 k-points, spin-polarised): 72 min on 16 vCPUs (Intel Xeon)", "time_is_shared_with": ["HSE06"]}, {"method": "r²SCAN+D4, with HSE06's ε∞", "program": "dft", "structure_from": "r²SCAN+D4", "calculation": "the dielectric response", "magnetic_order_of_its_ground_state": "ferrimagnetic, undecided", "values": {"static permittivity": 5.82}, "details": {"static permittivity": "a mean over directions, with 5.77 along a and 5.93 along c of the calculated I-42d cell"}, "vCPU_hours": 334, "longest_run": "r²SCAN+D4 finite-difference Γ-point phonons with their ground state (42 atoms, 81 k-points, spin-polarised): 49 min on 16 vCPUs (AMD EPYC)", "time_is_shared_with": ["HSE06"]}, {"method": "r²SCAN+rVV10, with HSE06's ε∞", "program": "dft", "structure_from": "r²SCAN+rVV10", "calculation": "the dielectric response", "magnetic_order_of_its_ground_state": "ferrimagnetic, undecided", "values": {"static permittivity": 5.82}, "details": {"static permittivity": "a mean over directions, with 5.76 along a and 5.92 along c of the calculated I-42d cell"}, "vCPU_hours": 420, "longest_run": "r²SCAN+rVV10 finite-difference Γ-point phonons with their ground state (42 atoms, 81 k-points, spin-polarised): 80 min on 16 vCPUs (AMD EPYC)", "time_is_shared_with": ["HSE06"]}, {"method": "r²SCAN, with HSE06's ε∞", "program": "dft", "structure_from": "r²SCAN", "calculation": "the dielectric response", "magnetic_order_of_its_ground_state": "ferrimagnetic, undecided", "values": {"static permittivity": 5.87}, "details": {"static permittivity": "a mean over directions, with 5.81 along a and 5.98 along c of the calculated I-42d cell"}, "vCPU_hours": 321, "longest_run": "r²SCAN finite-difference Γ-point phonons with their ground state (42 atoms, 81 k-points, spin-polarised): 58 min on 16 vCPUs (AMD EPYC)", "time_is_shared_with": ["HSE06"]}], "functionals with a Hubbard U": [{"method": "r²SCAN+U, with HSE06's ε∞", "program": "dft", "structure_from": "r²SCAN+U", "calculation": "the dielectric response", "magnetic_order_of_its_ground_state": "ferrimagnetic, undecided", "values": {"static permittivity": 5.89}, "details": {"static permittivity": "a mean over directions, with 5.84 along a and 6 along c of the calculated I-42d cell"}, "vCPU_hours": 142, "longest_run": "r²SCAN+U finite-difference Γ-point phonons with their ground state (42 atoms, 45 k-points, spin-polarised): 52 min on 16 vCPUs (AMD EPYC)", "time_is_shared_with": ["HSE06"]}], "hybrid functionals": [{"method": "B3LYP", "program": "dft", "structure_from": "B3LYP", "calculation": "the dielectric response", "magnetic_order_of_its_ground_state": "ferrimagnetic, undecided", "qualified_as": {"refractive index": "of the electrons alone, at long wavelengths", "birefringence": "of the electrons alone, at long wavelengths; in size"}, "values": {"static permittivity": 6.06, "electronic permittivity": 3.24, "refractive index": 1.8, "birefringence": 0.0268}, "details": {"static permittivity": "a mean over directions, with 6 along a and 6.19 along c of the calculated I-42d cell", "electronic permittivity": "a mean over directions, with 3.27 along a and 3.18 along c of the calculated I-42d cell", "refractive index": "a mean over directions, with 1.81 along a and 1.78 along c of the calculated I-42d cell"}, "vCPU_hours": 233, "longest_run": "B3LYP DFPT Γ-point phonons with their ground state (42 atoms, 3×3×3 k-mesh, spin-polarised): 6.4 h on 32 vCPUs (Intel Xeon)"}, {"method": "HSE06", "program": "dft", "structure_from": "r²SCAN+U", "calculation": "the dielectric response", "magnetic_order_of_its_ground_state": "ferrimagnetic, undecided", "qualified_as": {"electronic permittivity": "on the structure from r²SCAN+U", "refractive index": "on the structure from r²SCAN+U, of the electrons alone, at long wavelengths", "birefringence": "on the structure from r²SCAN+U, of the electrons alone, at long wavelengths; in size"}, "values": {"electronic permittivity": 3.15, "refractive index": 1.77, "birefringence": 0.0234}, "details": {"electronic permittivity": "a mean over directions, with 3.18 along a and 3.09 along c of the calculated I-42d cell", "refractive index": "a mean over directions, with 1.78 along a and 1.76 along c of the calculated I-42d cell"}, "vCPU_hours": 13, "longest_run": "HSE06 DFPT permittivity and Born charges with their ground state (42 atoms, 24 k-points, spin-polarised): 21 min on 32 vCPUs (AMD EPYC)", "time_is_shared_with": ["r²SCAN+U, with HSE06's ε∞"]}, {"method": "HSE06", "program": "dft", "structure_from": "r²SCAN", "calculation": "the dielectric response", "magnetic_order_of_its_ground_state": "ferrimagnetic, undecided", "qualified_as": {"electronic permittivity": "on the structure from r²SCAN", "refractive index": "on the structure from r²SCAN, of the electrons alone, at long wavelengths", "birefringence": "on the structure from r²SCAN, of the electrons alone, at long wavelengths; in size"}, "values": {"electronic permittivity": 3.15, "refractive index": 1.77, "birefringence": 0.0235}, "details": {"electronic permittivity": "a mean over directions, with 3.17 along a and 3.09 along c of the calculated I-42d cell", "refractive index": "a mean over directions, with 1.78 along a and 1.76 along c of the calculated I-42d cell"}, "vCPU_hours": 26, "longest_run": "HSE06 DFPT permittivity and Born charges with their ground state (42 atoms, 24 k-points, spin-polarised): 48 min on 32 vCPUs (Intel Xeon)", "time_is_shared_with": ["r²SCAN, with HSE06's ε∞"]}, {"method": "HSE06", "program": "dft", "structure_from": "HSE06", "calculation": "the dielectric response", "magnetic_order_of_its_ground_state": "ferrimagnetic, undecided", "qualified_as": {"refractive index": "of the electrons alone, at long wavelengths", "birefringence": "of the electrons alone, at long wavelengths; in size"}, "values": {"static permittivity": 5.79, "electronic permittivity": 3.14, "refractive index": 1.77, "birefringence": 0.0219}, "details": {"static permittivity": "a mean over directions, with 5.73 along a and 5.9 along c of the calculated I-42d cell", "electronic permittivity": "a mean over directions, with 3.17 along a and 3.09 along c of the calculated I-42d cell", "refractive index": "a mean over directions, with 1.78 along a and 1.76 along c of the calculated I-42d cell"}, "vCPU_hours": 145, "longest_run": "HSE06 DFPT Γ-point phonons with their ground state (42 atoms, 3×3×3 k-mesh, spin-polarised): 4.2 h on 32 vCPUs (AMD EPYC)"}, {"method": "HSE06", "program": "dft", "structure_from": "r²SCAN+rVV10", "calculation": "the dielectric response", "magnetic_order_of_its_ground_state": "ferrimagnetic, undecided", "qualified_as": {"electronic permittivity": "on the structure from r²SCAN+rVV10", "refractive index": "on the structure from r²SCAN+rVV10, of the electrons alone, at long wavelengths", "birefringence": "on the structure from r²SCAN+rVV10, of the electrons alone, at long wavelengths; in size"}, "values": {"electronic permittivity": 3.15, "refractive index": 1.77, "birefringence": 0.0238}, "details": {"electronic permittivity": "a mean over directions, with 3.18 along a and 3.09 along c of the calculated I-42d cell", "refractive index": "a mean over directions, with 1.78 along a and 1.76 along c of the calculated I-42d cell"}, "vCPU_hours": 29, "longest_run": "HSE06 DFPT permittivity and Born charges with their ground state (42 atoms, 24 k-points, spin-polarised): 54 min on 32 vCPUs (Intel Xeon)", "time_is_shared_with": ["r²SCAN+rVV10, with HSE06's ε∞"]}, {"method": "HSE06", "program": "dft", "structure_from": "r²SCAN+D3", "calculation": "the dielectric response", "magnetic_order_of_its_ground_state": "ferrimagnetic, undecided", "qualified_as": {"electronic permittivity": "on the structure from r²SCAN+D3", "refractive index": "on the structure from r²SCAN+D3, of the electrons alone, at long wavelengths", "birefringence": "on the structure from r²SCAN+D3, of the electrons alone, at long wavelengths; in size"}, "values": {"electronic permittivity": 3.15, "refractive index": 1.77, "birefringence": 0.0236}, "details": {"electronic permittivity": "a mean over directions, with 3.17 along a and 3.09 along c of the calculated I-42d cell", "refractive index": "a mean over directions, with 1.78 along a and 1.76 along c of the calculated I-42d cell"}, "vCPU_hours": 10, "longest_run": "HSE06 DFPT permittivity and Born charges with their ground state (42 atoms, 24 k-points, spin-polarised): 18 min on 32 vCPUs (AMD EPYC)", "time_is_shared_with": ["r²SCAN+D3, with HSE06's ε∞"]}, {"method": "HSE06", "program": "dft", "structure_from": "r²SCAN+D4", "calculation": "the dielectric response", "magnetic_order_of_its_ground_state": "ferrimagnetic, undecided", "qualified_as": {"electronic permittivity": "on the structure from r²SCAN+D4", "refractive index": "on the structure from r²SCAN+D4, of the electrons alone, at long wavelengths", "birefringence": "on the structure from r²SCAN+D4, of the electrons alone, at long wavelengths; in size"}, "values": {"electronic permittivity": 3.15, "refractive index": 1.77, "birefringence": 0.0236}, "details": {"electronic permittivity": "a mean over directions, with 3.17 along a and 3.09 along c of the calculated I-42d cell", "refractive index": "a mean over directions, with 1.78 along a and 1.76 along c of the calculated I-42d cell"}, "vCPU_hours": 21, "longest_run": "HSE06 DFPT permittivity and Born charges with their ground state (42 atoms, 24 k-points, spin-polarised): 39 min on 32 vCPUs (AMD EPYC)", "time_is_shared_with": ["r²SCAN+D4, with HSE06's ε∞"]}, {"method": "HSE06+D3", "program": "dft", "structure_from": "HSE06+D3", "calculation": "the dielectric response", "magnetic_order_of_its_ground_state": "ferrimagnetic, undecided", "qualified_as": {"refractive index": "of the electrons alone, at long wavelengths", "birefringence": "of the electrons alone, at long wavelengths; in size"}, "values": {"static permittivity": 5.69, "electronic permittivity": 3.14, "refractive index": 1.77, "birefringence": 0.0221}, "details": {"static permittivity": "a mean over directions, with 5.64 along a and 5.79 along c of the calculated I-42d cell", "electronic permittivity": "a mean over directions, with 3.17 along a and 3.09 along c of the calculated I-42d cell", "refractive index": "a mean over directions, with 1.78 along a and 1.76 along c of the calculated I-42d cell"}, "vCPU_hours": 130, "longest_run": "HSE06+D3 DFPT Γ-point phonons with their ground state (42 atoms, 3×3×3 k-mesh, spin-polarised): 3.8 h on 32 vCPUs (AMD EPYC)"}, {"method": "HSEsol", "program": "dft", "structure_from": "HSEsol", "calculation": "the dielectric response", "magnetic_order_of_its_ground_state": "ferrimagnetic, undecided", "qualified_as": {"refractive index": "of the electrons alone, at long wavelengths", "birefringence": "of the electrons alone, at long wavelengths; in size"}, "values": {"static permittivity": 5.68, "electronic permittivity": 3.18, "refractive index": 1.78, "birefringence": 0.0226}, "details": {"static permittivity": "a mean over directions, with 5.63 along a and 5.77 along c of the calculated I-42d cell", "electronic permittivity": "a mean over directions, with 3.2 along a and 3.12 along c of the calculated I-42d cell", "refractive index": "a mean over directions, with 1.79 along a and 1.77 along c of the calculated I-42d cell"}, "vCPU_hours": 137, "longest_run": "HSEsol DFPT Γ-point phonons with their ground state (42 atoms, 3×3×3 k-mesh, spin-polarised): 3.7 h on 32 vCPUs (AMD EPYC)"}, {"method": "PBE0", "program": "dft", "structure_from": "PBE0", "calculation": "the dielectric response", "magnetic_order_of_its_ground_state": "ferrimagnetic, undecided", "qualified_as": {"refractive index": "of the electrons alone, at long wavelengths", "birefringence": "of the electrons alone, at long wavelengths; in size"}, "values": {"static permittivity": 5.77, "electronic permittivity": 3.13, "refractive index": 1.77, "birefringence": 0.0209}, "details": {"static permittivity": "a mean over directions, with 5.71 along a and 5.89 along c of the calculated I-42d cell", "electronic permittivity": "a mean over directions, with 3.16 along a and 3.08 along c of the calculated I-42d cell", "refractive index": "a mean over directions, with 1.78 along a and 1.76 along c of the calculated I-42d cell"}, "vCPU_hours": 131, "longest_run": "PBE0 DFPT Γ-point phonons with their ground state (42 atoms, 3×3×3 k-mesh, spin-polarised): 3.7 h on 32 vCPUs (AMD EPYC)"}, {"method": "r²SCAN with independent particles and HSE06's gap", "program": "dft", "structure_from": "r²SCAN", "calculation": "an absorption spectrum", "magnetic_order_of_its_ground_state": "ferrimagnetic, undecided", "qualified_as": {"electronic permittivity": "a mean over directions"}, "values": {"electronic permittivity": 3.12}, "vCPU_hours": 5.1, "longest_run": "r²SCAN single point with independent-particle optics (42 atoms, 160 k-points, 95 empty bands, spin-polarised): 14 min on 16 vCPUs (AMD EPYC)", "time_is_shared_with": ["r²SCAN with independent particles and HSE06's gap, at 589 nm", "r²SCAN with independent particles and HSE06's gap, at long wavelengths"]}, {"method": "r²SCAN with independent particles and HSE06's gap, at 589 nm", "program": "dft", "structure_from": "r²SCAN", "calculation": "an absorption spectrum", "magnetic_order_of_its_ground_state": "ferrimagnetic, undecided", "qualified_as": {"refractive index": "a mean over directions", "birefringence": "in size"}, "values": {"refractive index": 1.8, "birefringence": 0.0517}, "vCPU_hours": 5.1, "longest_run": "r²SCAN single point with independent-particle optics (42 atoms, 160 k-points, 95 empty bands, spin-polarised): 14 min on 16 vCPUs (AMD EPYC)", "time_is_shared_with": ["r²SCAN with independent particles and HSE06's gap", "r²SCAN with independent particles and HSE06's gap, at long wavelengths"]}, {"method": "r²SCAN with independent particles and HSE06's gap, at long wavelengths", "program": "dft", "structure_from": "r²SCAN", "calculation": "an absorption spectrum", "magnetic_order_of_its_ground_state": "ferrimagnetic, undecided", "qualified_as": {"refractive index": "a mean over directions", "birefringence": "in size"}, "values": {"refractive index": 1.77, "birefringence": 0.0412}, "vCPU_hours": 5.1, "longest_run": "r²SCAN single point with independent-particle optics (42 atoms, 160 k-points, 95 empty bands, spin-polarised): 14 min on 16 vCPUs (AMD EPYC)", "time_is_shared_with": ["r²SCAN with independent particles and HSE06's gap", "r²SCAN with independent particles and HSE06's gap, at 589 nm"]}]}, "without_a_value": [{"methods": ["the dielectric response, on r²SCANh"], "why": "It ran, and gave no value of this that we count. Its report says: A magnet's response isn't set up here in r²SCANh."}, {"methods": ["the dielectric response, on r²SCAN0"], "why": "It ran, and gave no value of this that we count. Its report says: A magnet's response isn't set up here in r²SCAN0."}, {"methods": ["the electrons' response (functional: r2scan), on r²SCAN"], "why": "Our set-up doesn't run it: The response to a field isn't set up here in r²SCAN for a magnet."}, {"methods": ["an absorption spectrum (gap: G0W0)"], "why": "Our set-up doesn't run it: Our memory limits G₀W₀ to a magnetic cell of up to 280 Å³, and this one has 371."}]}